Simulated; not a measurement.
{"formula": "Hf4ON", "space_group": "I4_1md", "property": "relaxed structure and formation energy", "method": {"name": "r²SCAN", "program": "dft", "known_error": "On compounds other than oxides and halides in our tests, it missed measured formation enthalpies by 0.06 eV per atom and volumes by 1.6% on average. Its competing phases and elements may have used any of our builds. Put on one zero, their energies agreed within 0.13 meV per atom in nine of ten, but about one magnetic run in fifty ended in another state."}, "notes": ["A learned potential took the relaxation's first steps, and DFT finished it. No distortion of lower symmetry was looked for, except any that an order of spins or orbitals brings, so the crystal may be unstable against one.", "The values with spin–orbit coupling rest on a further run, with no atom moved. All the others leave it out.", "The hull is built from a list of measured and predicted phases of these elements, in the same method. Most of those were relaxed by a learned potential and then loosely by DFT, which in a few left the potential's cell as it was.", "In our tests the cohesive energies of 22 transition metals missed by 0.4 eV per atom on average, and a compound carries its elements' errors in proportion.", "The states at the Fermi level are averaged over about 0.1 eV.", "A label such as Hf1 counts that element's sites, in the structure's order.", "The formation energy is relative to hcp Hf, O₂ molecules and N₂ molecules.", "Our list of phases has no other structure of this formula, so none was compared."], "values": {"formation_energy_eV_per_atom": -1.577, "energy_above_hull_meV_per_atom": 80, "cohesive_energy_eV_per_atom": 7.09, "band_gap_eV": 0.0, "states_at_fermi_level_per_eV_per_atom": 0.38, "unenhanced_sommerfeld_coefficient_mJ_per_K2_per_mol_of_atoms": 0.91, "density_g_per_cm3": 13.4, "volume_Å3_per_atom": 15.37, "magnetic_order": "none", "formation_energy_with_spin_orbit_eV_per_atom": -1.576, "band_gap_with_spin_orbit_eV": 0.0, "states_at_fermi_level_with_spin_orbit_per_eV_per_atom": 0.38, "dimensions_of_bonding": 3, "is_polar": true, "nearest_neighbours_Å": {"Hf–N": 2.2, "Hf–O": 2.2}, "neighbours": {"Hf1": "2 O at 2.20 and 2.28 Å, 1 N at 2.23 Å and 11 Hf at 3.12 to 3.31 Å", "Hf2": "2 N at 2.20 and 2.24 Å, 1 O at 2.28 Å and 11 Hf at 3.12 to 3.31 Å", "O": "6 Hf (2 at 2.20 and 4 at 2.28 Å) [OHf₆ octahedron, angles 87 to 93°]", "N": "6 Hf (2 at 2.20, 2 at 2.23 and 2 at 2.24 Å) [NHf₆ octahedron]"}, "lowest_mixture_of_other_formulas": [{"formula": "Hf3N", "space_group": "P6_322", "share_of_atoms": 0.667, "formation_energy_eV_per_atom": -1.051, "structure_is_from": "Alexandria"}, {"formula": "HfO2", "space_group": "P2_1/c", "share_of_atoms": 0.227, "formation_energy_eV_per_atom": -3.802, "structure_is_from": "the Materials Project"}, {"formula": "Hf6O", "space_group": "P-31c", "share_of_atoms": 0.106, "formation_energy_eV_per_atom": -0.865, "structure_is_by_analogy": true}], "energy_above_that_mixture_meV_per_atom": 80}, "structure": {"cell": {"a": 7.535, "c": 6.496}, "sites": [["Hf", "8b", 0, 0.2077, 0], ["Hf", "8b", 0, 0.2086, 0.4908], ["O", "4a", 0, 0, 0.7452], ["N", "4a", 0, 0, 0.2448]], "relaxed_in": "r²SCAN", "before_relaxation": {"source": "a calculated one from the Alexandria database", "space_group": "I4_1md", "cell": {"a": 7.562, "c": 6.517}, "sites": [["Hf", "8b", 0, 0.2076, 0], ["Hf", "8b", 0, 0.2087, 0.4907], ["O", "4a", 0, 0, 0.7451], ["N", "4a", 0, 0, 0.2449]]}}, "notes_on_the_results": {"notes": ["Through its 2 O and 1 N, Hf1 shares an edge with 1 Hf, and corners with 13 Hf (Hf–N/O–Hf 89 to 180°). Through its 1 O and 2 N, Hf2 shares an edge with 1 Hf, and corners with 13 Hf (Hf–N/O–Hf 90 to 180°).", "No lower state came from starting with parallel spins."]}, "run_times": {"relaxation_and_ground_state": ["The learned potential PET-MAD, first guess at the structure, which DFT may not use (12 atoms): 12 s on 4 vCPUs (Intel Xeon).", "r²SCAN single point, 5 runs (12 atoms): from 25 s (192 k-points, light settings) to 57 s (8×8×8 k-mesh) on 4 vCPUs (Intel Xeon), summing to 3.3 min.", "r²SCAN relaxation (12 atoms, 6×6×6 k-mesh, 6 steps): 19 s on 16 vCPUs (Intel Xeon).", "r²SCAN single point with band energies (12 atoms, 256 k-points, bands at 146 k-points): 46 s on 16 vCPUs (Intel Xeon).", "r²SCAN single point with density of states (12 atoms, 5×5×5 k-mesh, 10×10×10 k-mesh for the density of states): 28 s on 16 vCPUs (Intel Xeon).", "r²SCAN+SOC single point with density of states (12 atoms, 5×5×5 k-mesh, 10×10×10 k-mesh for the density of states): 75 s on 16 vCPUs (Intel Xeon).", "Together these used 59 vCPU-minutes."]}}